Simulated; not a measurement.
{"formula": "La2HfO5", "space_group": "C2/c", "property": "lattice thermal conductivity", "of": {"temperature_K": 600}, "method": {"name": "the phonons' Boltzmann equation with three-phonon, four-phonon and isotope scattering, and wave-like tunnelling between branches, on forces from r²SCAN", "program": "The DFT code, phono3py 4.13 and FourPhonon 1.3, with our own scripts for the force constants", "known_error": "In our tests near 300 K, some in PBEsol, crystals that were too anharmonic for this method or had imaginary modes came out at 0.3 to 4 times the measured value."}, "notes": ["The crystal is taken as perfectly ordered, and any mixing of its elements on one kind of site, as in a solid solution, would usually lower the conductivity, and greatly if their masses differ widely.", "An element's sites are numbered in the order in which the structure lists them.", "Wavevectors q are in the reciprocal axes of the conventional cell.", "The values leave out spin–orbit coupling.", "The remaining notes are on the crystal's structure and ground state.", "The gap in r²SCAN is typically 20 to 30% too narrow, by our tests."], "caution": "Some of these results are doubtful; see the notes after them.", "values": {"conductivity_W_per_m_K": null}, "structure": {"cell": {"a": 11.718, "b": 5.624, "c": 7.889, "beta": 110.5}, "sites": [["La", "8f", 0.1712, 0.4739, 0.3325], ["Hf", "4a", 0, 0, 0], ["O", "4e", 0, 0.1319, 0.25], ["O", "8f", 0.1367, 0.2475, 0.0347], ["O", "8f", 0.1473, 0.2409, 0.6031]], "relaxed_in": "r²SCAN", "starting_structure": "a calculated one from the Alexandria database"}, "ground_state": {"method": "r²SCAN", "program": "dft", "energy_above_hull_meV_per_atom": 49, "magnetic_order": "none"}, "notes_on_the_results": {"notes": ["The conductivity isn't settled, since at 600 K the calculated widths of its phonons are on average 8.9% of their frequencies, and we trust this perturbation theory only up to 8%. The fitted force constants give no imaginary phonon.", "The solution itself came to 1.75 W/(m K), as a mean over directions. That and the figures below may be far off, and count as no values. In our tests, crystals that were too anharmonic mostly came out at 0.4 to 0.9 times their measured conductivities, but CuI at 4 times. The force constants were fitted to the forces in 86 randomly displaced supercells, with Born charges found by perturbation theory with r²SCAN.", "By direction, the solution came to 1.67 W/(m K) along a, 1.76 along b and 1.86 along c, and its principal values are 1.62, 1.76 and 1.86. The lowest lies 7° from the normal to b and c.", "The heat capacity is 2.58 MJ/(m³ K). In displacements as large as classical thermal motion's, the cubic forces are 20% of the harmonic ones. The strongest bonds set that figure, which says little of a loosely held atom. Over all the modes, most of which carry little heat, the phonons' widths are on average 8.9% of their frequencies. Four-phonon collisions make 14% of the scattering of those that carry the heat.", "Half of the heat is carried by phonons below 52 cm⁻¹, and nine tenths below 296, in a spectrum that reaches 727. Half is carried by free paths of over 8.6 nm, in modes that hold 0.66% of the heat capacity. Half is carried by phonons that are faster than 2.7 km/s, and half by those that live longer than 2.7 ps. These medians follow whichever modes still carry the heat, so more scattering can raise them.", "By frequency, in steps of 50 cm⁻¹ from zero, the shares of the heat are 45, 27, 10, 4, 2, 2, 3, 2 and 1%, with 4% above 450. By branch, counted from the lowest at each wavevector, the first 6 carry 21, 28, 18, 1, 1 and 2%, and the other 42 together 29%.", "These are the 8 modes with the largest shares of the heat on this mesh of 450 wavevectors, each with its number of equivalent wavevectors, its frequency, speed and lifetime, and their joint share: branch 3 at q = (0, 1/9, 0), ×2, 39 cm⁻¹, 5.8 km/s, 8.5 ps, 3.4%; branch 2 at q = (1/5, 0, 0), ×2, 16 cm⁻¹, 2.7 km/s, 38 ps, 2.8%; branch 1 at q = (1/5, 1/9, 0), ×4, 28 cm⁻¹, 3.1 km/s, 14 ps, 2.8%; branch 2 at q = (0, 1/9, 0), ×2, 23 cm⁻¹, 3.4 km/s, 17 ps, 2.4%; branch 2 at q = (1/5, 1/9, −1/5), ×4, 34 cm⁻¹, 2.8 km/s, 13 ps, 2.4%; branch 2 at q = (1/5, 1/9, 0), ×4, 29 cm⁻¹, 3.1 km/s, 11 ps, 2.3%; branch 3 at q = (1/5, 0, 0), ×2, 33 cm⁻¹, 5.4 km/s, 7.3 ps, 2.2%; branch 1 at q = (0, 0, 1/5), ×2, 25 cm⁻¹, 2.9 km/s, 17 ps, 2.1%. The modes nearest Γ also stand for the longer waves that the mesh misses, so their shares, and those of the lowest frequencies, depend on the mesh.", "It would be 11% higher without four-phonon scattering, the same with one isotope of each element, and the same by relaxation times, which treat every collision as resisting the flow. Tunnelling between modes gives 39% of it, or 0.69 W/(m K), which is left out of the shares of the heat above. Our own correction for the longest sound waves, which phono3py's mesh samples poorly, gives 9% of the conductivity. In grains of 100 nm, whose walls scatter every phonon, it is 1.59 W/(m K), or 91% as much. That includes 0.69 W/(m K) of tunnelling, which was calculated again with the walls' scattering added to the modes' widths. Of the heat in those grains, tunnelling aside, half is carried below 64 cm⁻¹ and nine tenths below 323, and the lowest three branches carry 61%. With tunnelling, the conductivity within such a grain is 1.51 W/(m K) along a, 1.58 along b and 1.72 along c. Tunnelling isn't calculated again for the mean values without four-phonon scattering and with one isotope of each element, but is held at 0.69 W/(m K).", "By the fitted force constants, the lowest optical mode at Γ is 86 cm⁻¹, moving the atoms mostly along a, with 94% of its kinetic energy on La; and the lowest mode of the waves that double the cell, at the zone-boundary point q = (1, 0, 0), is 50 cm⁻¹, with 72% of its kinetic energy on La and 28% on O (15% on O2 and 13% on O3). A mode can be low because its atoms are heavy, so these shares needn't show which atom is held most loosely.", "At 600 K its phonons are strongly damped. Heat then also shifts their frequencies, which is left out, and can change the value by a third or more.", "A separate calculation of its harmonic spectrum, by frozen waves, found no imaginary mode at its own wavevectors.", "The remaining notes are on the crystal's structure and ground state.", "Another structure of this formula, one from the Materials Project in space group Pnma, lies 22 meV per atom below the crystal."]}, "run_times": {"this_property": ["Drawing of randomly displaced supercells: 2 s on 4 vCPUs (Intel Xeon).", "r²SCAN single point, 62 runs: from 5 s (48 atoms, 2×2×2 k-mesh) to 51 s (80 atoms, 2×2×2 k-mesh) on 16 vCPUs, summing to 15 min.", "r²SCAN single point, 28 runs: from 11 s (48 atoms, 6 k-points) to 23 s (64 atoms, 4 k-points) on 4 vCPUs (AMD EPYC), summing to 7.3 min.", "r²SCAN DFPT permittivity and Born charges with their ground state (16 atoms, 45 k-points, further k-points of its own for the field's response): 15 s on 16 vCPUs (AMD EPYC).", "phono3py and FourPhonon, phonon Boltzmann transport with three-phonon scattering and randomly sampled four-phonon processes, after a fit of force constants to given forces (16 atoms, 450 three-phonon q-points): 5.3 min on 16 vCPUs (Intel Xeon).", "Together these used 5.9 vCPU-hours."]}}